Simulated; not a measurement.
{"material": "amorphous Si₅₈Al₁₅B₁₄Sr₁₃ oxynitride with 58% N", "nominal_atomic_percent": {"Al": 6.42, "B": 5.99, "N": 33.18, "O": 24.03, "Si": 24.82, "Sr": 5.56}, "how_its_cells_were_made": "The learned potential PET-MAD-S 1.6 cooled 6 melts of about 99 atoms (starting temperature 4000 to 4300 K) at 110 to 120 K/ps, with its pressure corrected to DFT's, to 45% of their starting temperature, and then to 300 K in a few ps. VASP, in r²SCAN+rVV10 without spin, then relaxed each glass's atoms and volume at 0 K. Springs kept the hot anions from pairing. So fast a quench leaves more disorder than a real glass has, and the composition may really crystallise or unmix.", "caution": "Some of these results are doubtful; see the notes after them.", "cell": "Number 4 of 6. One cell's values scatter about the glass's.", "atoms_in_the_cell": {"Al": 6, "B": 6, "N": 32, "O": 23, "Si": 24, "Sr": 5}, "structure": {"method": "A learned potential's quench, last relaxed in r²SCAN+rVV10 by our DFT code.", "cubic_cell_side_angstrom": 10.455, "positions_angstrom": {"Al": [[5.11, 1.89, 1.28], [3.83, 10.42, 9.95], [3.75, 1.5, 4.28], [5.72, 3.02, 6.72], [6.96, 8.09, 1.38], [8.59, 2.24, 7.99]], "B": [[7.52, 5.46, 2.06], [0.45, 8.33, 7.52], [5.82, 3.85, 2.07], [2.9, 8.29, 3.14], [9.65, 4.73, 7.42], [5.7, 5.63, 3.88]], "N": [[7.85, 2.29, 9.64], [1.92, 7.5, 2.62], [1.93, 0.61, 9.93], [4.42, 6.63, 6.54], [5.16, 1.2, 10.01], [4.47, 0.98, 2.7], [8.38, 8.15, 0.19], [3.93, 9.37, 1.04], [7.19, 9.92, 8.98], [4.4, 3.75, 1.7], [4.3, 5.31, 4.04], [6.95, 1.57, 7.35], [3.81, 8.96, 3.81], [10.34, 1.57, 7.78], [5.09, 1.72, 5.54], [0.4, 4.4, 8.16], [1.23, 7.02, 7.67], [9.45, 8.46, 8.04], [6.43, 4.92, 2.83], [9.05, 8.94, 3.57], [2.7, 2.95, 3.76], [10.22, 6.34, 4.11], [8.19, 4.9, 0.9], [7.93, 6.79, 2.29], [6.88, 7.3, 7.57], [6.65, 2.86, 1.49], [2.91, 4.86, 8.99], [1.95, 6.08, 5.17], [10.25, 2.14, 3.85], [6.36, 9.35, 2.53], [4.52, 8.79, 8.98], [9.41, 5.97, 6.68]], "O": [[9.98, 10.34, 9.82], [0.93, 5.96, 10.29], [6.42, 4.64, 6.51], [9.58, 2.62, 1.22], [0.39, 8.3, 5.98], [8.83, 3.69, 7.09], [3.5, 4.11, 6.31], [5.66, 7.24, 0.52], [2.34, 2.46, 7.91], [0.45, 0.43, 1.86], [2.06, 0.92, 5.03], [1.19, 9.6, 7.78], [10.24, 6.88, 1.56], [7.39, 0.12, 4.92], [8.82, 6.08, 9.23], [6.47, 6.38, 4.77], [5.65, 9.67, 6.74], [0.88, 3.26, 5.81], [8.3, 0.79, 2.53], [1.95, 5.0, 2.5], [3.08, 6.95, 0.29], [4.9, 3.28, 8.25], [1.11, 8.63, 0.33]], "Si": [[8.71, 9.21, 9.4], [6.05, 8.84, 8.13], [4.69, 9.79, 2.54], [6.26, 0.6, 6.04], [3.54, 5.6, 5.59], [8.08, 3.14, 0.65], [0.87, 10.17, 0.5], [6.62, 1.15, 9.15], [4.29, 8.03, 0.09], [3.4, 3.73, 7.89], [9.75, 1.49, 2.43], [1.47, 5.71, 8.72], [8.59, 6.98, 7.85], [3.4, 4.23, 3.0], [7.71, 9.94, 3.37], [1.5, 7.16, 0.9], [9.34, 7.4, 3.05], [1.37, 6.16, 3.56], [6.03, 6.26, 6.4], [0.87, 2.93, 7.38], [0.76, 0.42, 8.66], [8.92, 6.5, 0.43], [1.33, 2.33, 4.52], [0.47, 6.65, 5.95]], "Sr": [[1.61, 3.45, 0.44], [8.55, 4.38, 4.73], [3.19, 8.78, 6.41], [5.29, 5.05, 9.91], [10.02, 10.39, 5.43]]}}, "density": {"method": "The volume that VASP's r²SCAN+rVV10 gave after the learned potential's quench.", "known_error": "It was 4% from the measured density (root mean square) in 45 oxide glasses and dense films.", "g_per_cm3": 3.13}, "thermal_conductivity": {"method": "Calculated by the harmonic theory of Allen and Feldman, in r²SCAN+rVV10 without spin, by our plane-wave PAW DFT code. That relaxed the cell's atoms again at its volume, to 0.003 eV/Å, and found its force constants by perturbation theory, at 500 eV and Γ. They were interpolated to 4×4×4 wavevectors, with the long-ranged forces of the Born charges. A mode's diffusivity sums its couplings to the others by the heat flux, and we gave that sum's delta function a Gaussian's standard deviation of 1.7 meV, which is four spacings of the lower half of the modes. The modes have Bose–Einstein statistics, and the structure is frozen at every temperature. Anharmonicity, the long free paths of sound waves, any electrons' heat and a film's interfaces are left out.", "known_error": "It usually reads low, and it failed its check on films. For about 55 bulk oxide glasses at room temperature, it gave a median 0.8 of the measured value, and 0.65 to 1.1 for eight in ten. About a quarter of those were measured as diffusivities, which we multiplied by our own heat capacities. For 19 oxide and nitride films the median was 0.8 too, but that range was 0.5 to 1.6, and it predicted the changes between one laboratory's films no better than assuming none. In–Zn and In–Ga–Zn oxides read 0.45 to 0.75, and no oxide of Hf or Zr could be checked. Other temperatures are nearly unchecked, and the cold values can be much lower still, as Si₃N₄'s was at 100 K.", "at_300_k_w_per_m_k": 1.07, "along_x_y_and_z_at_300_k_w_per_m_k": [1.12, 1.05, 1.03], "by_temperature_w_per_m_k": {"100 K": 0.429, "150 K": 0.663, "200 K": 0.839, "250 K": 0.971, "300 K": 1.07, "400 K": 1.2, "500 K": 1.28, "600 K": 1.33}}, "dielectric_response": {"method": "Perturbation theory in r²SCAN+rVV10 by our DFT code, on a shifted 2×2×2 mesh, with the ions' part from the harmonic modes at Γ. One soft mode can dominate that part in a cell.", "known_error": "These weren't themselves checked against measurements. In 356 oxide cells both constants were a median 2% above those of a method in VASP, whose static constant erred by about 25% against measured oxides. That one was 1.6 to 1.8 times too high for five of nine films with much La or Zr, and only 0.4 to 0.6 of the four highest measured constants, those of Nb₂O₅, SrTa₂O₆, LaLuO₃ and a bismuth borate.", "electronic_dielectric_constant": 3.4, "static_dielectric_constant": 9.43, "mean_born_charges_e": {"Al": 2.59, "B": 1.95, "N": -2.26, "O": -1.98, "Si": 3.23, "Sr": 2.57}}, "notes_on_the_results": {"caution": ["In this cell, as last relaxed in r²SCAN+rVV10 by our DFT code, boron has only two neighbours within 2 Å at 1 of 6 sites. The learned potential's fast quench often leaves such atoms, which a real glass needn't have. In r²SCAN+rVV10, cells with them typically have a harmonic mode at 1,800 to 2,100 cm⁻¹, which cells without them lack."]}, "run_times": ["r²SCAN+rVV10 relaxation, perturbation theory with a field and Allen–Feldman sums in our DFT code (96 atoms): 300 s on 16 vCPUs (AMD EPYC)."]}